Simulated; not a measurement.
{"formula": "Ni2Mo3O8", "space_group": "P6_3mc", "property": "Raman spectrum", "method": {"name": "harmonic modes at Γ, from force constants by displacements in r²SCAN+U", "program": "The DFT code, with our own scripts for the modes and their symmetries", "known_error": "In our tests on 11 magnets with a gap, ten of them with a U, half of 62 measured Raman lines were met within 1.2%, and nine in ten within 3.8%."}, "notes": ["Only a few kinds of bond are examined in naming a mode's motion, so it may also stretch others.", "Scattering by magnons is left out.", "The remaining notes are on the crystal's structure and ground state.", "A U works against bonds between atoms of Mo or W, and favours moments in their place. There are such bonds in this crystal, whose energy above the hull may therefore be much too high, unless the competing phases have them too.", "In our tests on oxides of divalent Mn or Ni, the gap in r²SCAN with a U was mostly too narrow, by up to 1.8 eV.", "r²SCAN+U can choose the wrong magnetic order, or give one to a crystal that really has none."], "caution": "The crystal's structure or ground state is in some doubt; see the notes after the results.", "structure": {"cell": {"a": 5.745, "c": 9.937}, "sites": [["Ni", "2b", "1/3", "2/3", 0], ["Ni", "2b", "1/3", "2/3", 0.438], ["Mo", "6c", 0.1455, 0.8545, 0.7007], ["O", "2a", 0, 0, 0.0584], ["O", "2b", "1/3", "2/3", 0.8027], ["O", "6c", 0.1691, 0.8309, 0.3165], ["O", "6c", 0.4886, 0.5114, 0.5843]], "relaxed_in": "r²SCAN+U (U = 2.4 eV on Ni and 2.7 eV on Mo)", "starting_structure": "a calculated one from the Materials Cloud three-dimensional crystals database, as copied in the data set Massive Atomic Diversity"}, "values": {"lines_allowed_by_symmetry": 34, "strongest_line_cm-1": null, "strongest_line_percent_of_area": null, "strongest_line_efficiency_1e-9_per_cm_per_sr": null, "total_efficiency_1e-9_per_cm_per_sr": null, "lines": [{"frequency_cm-1": 55, "symmetry": "E2", "kinetic_energy_and_motion": "Mo 65%, O 22%"}, {"frequency_cm-1": 158, "symmetry": "E2", "kinetic_energy_and_motion": "Ni 84%"}, {"frequency_cm-1": 165, "symmetry": "E1", "kinetic_energy_and_motion": "Ni 59%, Mo 32%"}, {"frequency_cm-1": 196, "symmetry": "E1", "kinetic_energy_and_motion": "Ni 46%, Mo 38%, O 16%"}, {"frequency_cm-1": 196, "symmetry": "E2", "kinetic_energy_and_motion": "Mo 60%, Ni 31%"}, {"frequency_cm-1": 207, "symmetry": "A1", "kinetic_energy_and_motion": "Ni 92%"}, {"frequency_cm-1": 218, "symmetry": "E2", "kinetic_energy_and_motion": "Ni 48%, Mo 37%, O 15%"}, {"frequency_cm-1": 226, "symmetry": "E1", "kinetic_energy_and_motion": "Ni 47%, Mo 45%"}, {"frequency_cm-1": 273, "symmetry": "A1", "kinetic_energy_and_motion": "Ni 75%"}, {"frequency_cm-1": 284, "symmetry": "E2", "kinetic_energy_and_motion": "O 80%, Mo 18%"}, {"frequency_cm-1": 299, "symmetry": "E1", "kinetic_energy_and_motion": "O 86%"}, {"frequency_cm-1": 319, "symmetry": "E1", "kinetic_energy_and_motion": "O 70%, Mo 27%; stretches Ni–O"}, {"frequency_cm-1": 328, "symmetry": "E2", "kinetic_energy_and_motion": "O 81%; stretches Ni–O"}, {"frequency_cm-1": 352, "symmetry": "E1", "kinetic_energy_and_motion": "Mo 66%, O 28%"}, {"frequency_cm-1": 360, "symmetry": "E2", "kinetic_energy_and_motion": "Mo 65%, O 25%"}, {"frequency_cm-1": 374, "symmetry": "A1", "kinetic_energy_and_motion": "O 79%, Mo 17%"}, {"frequency_cm-1": 448, "symmetry": "E2", "kinetic_energy_and_motion": "O 84%, Mo 15%; stretches Mo–O"}, {"frequency_cm-1": 454, "symmetry": "E1", "kinetic_energy_and_motion": "O 99%; stretches Mo–O"}, {"frequency_cm-1": 454, "symmetry": "E2", "kinetic_energy_and_motion": "O 97%; stretches Mo–O"}, {"frequency_cm-1": 457, "symmetry": "E1", "kinetic_energy_and_motion": "O 86%; stretches Mo–O"}, {"frequency_cm-1": 457, "symmetry": "A1", "kinetic_energy_and_motion": "O 62%, Mo 37%"}, {"frequency_cm-1": 468, "symmetry": "A1", "kinetic_energy_and_motion": "Mo 56%, O 42%"}, {"frequency_cm-1": 487, "symmetry": "E1", "kinetic_energy_and_motion": "O 96%; stretches Mo–O"}, {"frequency_cm-1": 489, "symmetry": "E2", "kinetic_energy_and_motion": "O 97%; stretches Mo–O"}, {"frequency_cm-1": 520, "symmetry": "E1", "kinetic_energy_and_motion": "O 92%; stretches Mo–O"}, {"frequency_cm-1": 523, "symmetry": "E2", "kinetic_energy_and_motion": "O 93%; stretches Mo–O"}, {"frequency_cm-1": 541, "symmetry": "A1", "kinetic_energy_and_motion": "O 93%; stretches Ni–O"}, {"frequency_cm-1": 566, "symmetry": "E2", "kinetic_energy_and_motion": "O 94%; stretches Ni–O and Mo–O"}, {"frequency_cm-1": 567, "symmetry": "E1", "kinetic_energy_and_motion": "O 95%; stretches Mo–O and Ni–O"}, {"frequency_cm-1": 659, "symmetry": "A1", "kinetic_energy_and_motion": "O 99%; stretches Ni–O and Mo–O"}, {"frequency_cm-1": 744, "symmetry": "A1", "kinetic_energy_and_motion": "O 92%; stretches Mo–O"}, {"frequency_cm-1": 745, "symmetry": "E1", "kinetic_energy_and_motion": "O 91%; stretches Mo–O and Ni–O"}, {"frequency_cm-1": 749, "symmetry": "E2", "kinetic_energy_and_motion": "O 91%; stretches Mo–O and Ni–O"}, {"frequency_cm-1": 800, "symmetry": "A1", "kinetic_energy_and_motion": "O 91%; stretches Mo–O and Ni–O"}], "optical_modes_by_where_symmetry_allows_them": {"Raman": "13E2", "Raman and infrared": "9A1 + 12E1", "neither Raman nor infrared": "3A2 + 10B1 + 3B2"}}, "ground_state": {"method": "r²SCAN+U", "program": "dft", "energy_above_hull_meV_per_atom": 127, "magnetic_order": "ferromagnetic", "kind_of_order_is_decided_in_this_method": false}, "notes_on_the_results": {"notes": ["The lines' areas aren't calculated. The DFT code gives a magnet's only in a GGA, and in PBEsol without a U this one has no gap, or almost none.", "A separate calculation of its harmonic spectrum, by frozen waves, found no imaginary mode at its own wavevectors.", "The remaining notes are on the crystal's structure and ground state.", "The magnetic order is undecided, since the lowest states are too close to rank with confidence."]}, "run_times": {"this_property": ["r²SCAN+U finite-difference Γ-point phonons with their ground state (26 atoms, 75 k-points, spin-polarised): 23 min on 16 vCPUs (AMD EPYC).", "PBEsol single point (26 atoms, 48 k-points, spin-polarised): 26 s on 4 vCPUs (AMD EPYC).", "Together these used 6.1 vCPU-hours."]}}